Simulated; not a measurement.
{"material": "amorphous SiO₂/largely crystalline HfO₂ with an oxide layer of 50% V and 50% Zr", "family": "dipole layers between amorphous silica and largely crystalline hafnia", "design": {"dopant": "V", "codopant": "Zr", "share": 50}, "added_cations_1e14_per_cm2": {"V": 3.63, "Zr": 3.63}, "method": "Learned potentials made this structure. NEP89 quenched the two films, and PET-MAD relaxed them, and then, with every mass set to 25 u, melted the middle of the stack at 5000 K, held it at 3200 K for 4.5 ps, cooled it to 1400 K in 9 ps and then to 100 K, and relaxed it. r²SCAN at 500 eV (PAW, Γ point, dipole correction) then relaxed it for up to 12 steps, towards 0.12 eV/Å. Atoms tagged 0 stayed where the potentials put them, and those tagged 2 moved as one body. The undoped stacks' and crystalline oxides' values were calculated beforehand in the DFT code, with the same PAW files. A threshold shift is the vacuum step of a blank, which is the same stack with a layer of HfO₂, less this stack's.", "check_against_measurements": "This method missed its check: for six elements, differences between mean shifts were 0.32 V off, where 0.25 was allowed and predicting no change gives 0.44. That supports a large change's direction, and not its size. The other quantities are unchecked. No measured shift was compared for V. No measured shift was compared for Zr.", "limits": "There is no silicon channel, gate metal or fixed charge, and the layer was put at the interface by hand. The potentials have no explicit long-range electrostatics. PET-MAD's energies favour large dipoles more than r²SCAN's do, so it probably exaggerates differences between layers. The slab's free faces can set its gap. The melt's height is fixed by an assumed volume for each oxide, which the added thickness mostly repeats.", "note": "This is one small glass. Its step scatters from glass to glass by 0.6 to 1.2 V, depending on the layer, so only the mean of many is a prediction. A state's shares are as the DFT code divides it among the atoms, and another division would give other shares.", "zero_of_the_shifts": "The blank only adds HfO₂ to HfO₂, which should shift nothing, yet its vacuum step lies 0.26 ± 0.05 V from that of the stack with no layer, for an unknown cause. So the zero of these shifts is unsure by about that much, and those from the blank were mostly more negative than the measured ones. This layer's mean shift is negative from the blank and positive from the stack with no layer, so the calculation doesn't show which way it moves a threshold.", "threshold_shift_of_all_cells_V": {"mean": -0.211, "standard_error": 0.069, "cells": 127, "mean_from_the_stack_with_no_layer": 0.052}, "r2SCAN": {"vacuum_step_hafnia_less_silica_eV": -2.031, "slab_gap_eV": 2.492, "highest_filled_state_shares": {"Si": 0.01, "O": 0.96, "Hf": 0.01, "V": 0.01, "Zr": 0.02}, "lowest_empty_state_shares": {"Si": 0.0, "O": 0.23, "Hf": 0.03, "V": 0.74, "Zr": 0.0}, "threshold_shift_V": -0.273, "largest_force_left_eV_per_angstrom": 0.098, "dopants": {"V": {"effective_coordination_number": 3.6, "oxygen_bond_angstrom": 1.704, "share_of_its_oxygens_on_Si": 0.33, "share_of_its_oxygens_on_Hf": 0.4}, "Zr": {"effective_coordination_number": 5.28, "oxygen_bond_angstrom": 2.074, "share_of_its_oxygens_on_Si": 0.47, "share_of_its_oxygens_on_Hf": 0.42}}, "Si_O_Si_bridges": 41, "oxygens_on_one_Si": 14, "O_O_bonds": 0}, "structure_from_the_learned_potentials": {"cell_angstrom": [10.5, 10.5, 30.0], "elements": "Si O Si Si Si O O Si O O Si O O O O O Si O Si O O O O Si O Si Si O O O O Si O O O Si Si Si O O O Si Si Si Si O Si O O O O O O Si O O Si O O O O O O O O O Si O O Si O O Hf Hf O O O O Hf O Hf O O O O O O O Hf O O O O Hf Hf O O O Hf Hf O O Hf Hf O O O Hf O O O O O O O Hf Hf O Hf O O O O O O O O Hf O Hf O Hf Hf O O Hf O Hf O Hf O Hf Hf O O V O O O Zr O O V O O V O O Zr O O O V O Zr O O Zr O O", "tags": "00010100000110000111010101100011010000111011011010101100001101001110101121222121112211121121222212212221221122112221221111221112121121122122111111111111111111111111111111", "positions_angstrom": [[4.517, 4.554, 6.388], [3.075, 4.313, 7.081], [4.161, 9.939, 6.405], [9.806, 8.642, 12.472], [8.043, 7.101, 6.471], [4.004, 0.38, 10.444], [4.951, 3.144, 5.732], [3.866, 0.668, 8.886], [1.1, 3.578, 8.748], [8.564, 9.489, 8.837], [5.426, 1.963, 6.749], [7.74, 0.296, 11.14], [6.525, 8.679, 10.375], [9.339, 2.092, 8.476], [1.422, 2.11, 6.641], [8.844, 5.83, 5.874], [1.598, 0.598, 7.222], [0.844, 9.069, 12.327], [3.902, 0.438, 12.051], [8.813, 2.039, 12.983], [9.036, 8.365, 6.533], [5.82, 5.874, 9.876], [6.899, 2.22, 7.314], [9.573, 5.988, 14.109], [2.257, 0.732, 8.7], [5.78, 8.565, 11.812], [7.974, 9.449, 10.312], [7.51, 6.721, 7.968], [4.508, 1.939, 8.102], [8.569, 0.456, 6.58], [5.815, 4.457, 16.508], [9.683, 9.998, 15.043], [5.689, 4.797, 7.495], [3.415, 5.576, 16.042], [2.621, 10.382, 6.186], [6.006, 6.187, 8.267], [9.541, 4.578, 6.59], [8.461, 1.982, 7.095], [6.883, 8.246, 12.986], [4.737, 7.316, 11.714], [6.064, 2.345, 12.951], [9.264, 9.726, 7.369], [5.413, 5.794, 11.459], [5.788, 0.258, 16.209], [1.624, 3.633, 7.195], [4.189, 3.631, 14.319], [1.739, 9.272, 13.674], [5.227, 0.574, 5.934], [9.064, 8.526, 11.083], [0.638, 4.596, 6.331], [5.653, 7.129, 15.027], [5.017, 7.252, 7.546], [2.176, 7.92, 14.443], [6.73, 6.884, 13.89], [9.304, 4.631, 8.223], [4.519, 5.859, 5.397], [5.155, 7.275, 5.92], [0.322, 10.137, 7.414], [10.436, 6.034, 15.498], [3.662, 1.995, 12.357], [6.736, 7.377, 5.536], [3.392, 7.771, 17.206], [4.384, 8.617, 5.499], [4.37, 9.854, 8.045], [9.359, 5.657, 18.51], [7.626, 3.919, 11.417], [4.68, 3.168, 12.836], [8.979, 3.137, 6.073], [4.397, 10.074, 16.66], [10.008, 3.449, 9.108], [4.572, 4.436, 11.789], [9.921, 7.18, 13.12], [3.725, 2.982, 23.083], [2.031, 6.803, 20.44], [8.968, 1.572, 22.597], [3.727, 1.61, 24.557], [1.978, 4.1, 22.78], [5.488, 8.023, 18.72], [0.226, 2.986, 23.078], [7.271, 2.73, 21.074], [5.673, 1.634, 20.492], [0.736, 0.067, 17.457], [5.473, 1.572, 22.597], [3.723, 6.87, 24.528], [8.788, 8.281, 18.821], [0.119, 8.03, 20.783], [0.774, 10.031, 14.756], [1.98, 9.357, 22.769], [5.395, 6.686, 20.419], [5.075, 5.481, 18.69], [7.225, 4.431, 24.601], [0.152, 5.535, 20.763], [3.722, 4.428, 24.603], [0.228, 8.24, 23.049], [5.473, 5.578, 24.167], [8.974, 4.097, 22.786], [2.75, 0.678, 18.814], [3.731, 9.666, 24.587], [8.978, 0.316, 24.175], [0.212, 9.197, 18.917], [5.473, 4.098, 22.791], [0.227, 4.43, 24.596], [7.228, 8.237, 23.053], [3.671, 4.036, 19.268], [0.224, 6.87, 24.521], [5.471, 6.825, 22.575], [3.738, 2.531, 20.866], [8.923, 6.728, 20.386], [5.482, 9.355, 22.772], [1.978, 6.83, 22.571], [2.073, 8.592, 19.302], [5.622, 3.06, 19.065], [7.222, 1.612, 24.558], [0.23, 9.668, 24.587], [0.227, 1.611, 24.548], [8.949, 1.663, 20.439], [3.729, 8.238, 23.05], [7.222, 6.87, 24.529], [7.136, 4.474, 18.402], [3.802, 7.939, 20.931], [7.965, 3.029, 16.93], [5.13, 10.387, 19.648], [8.969, 6.827, 22.572], [7.232, 9.667, 24.592], [7.159, 7.998, 20.876], [1.821, 2.906, 19.086], [0.229, 0.294, 20.306], [1.977, 5.578, 24.16], [6.49, 0.021, 14.786], [7.223, 2.984, 23.084], [0.24, 2.787, 20.956], [6.999, 9.418, 19.151], [8.975, 5.578, 24.162], [3.696, 5.422, 20.772], [8.868, 3.3, 19.228], [5.48, 0.316, 24.176], [1.981, 1.574, 22.595], [0.216, 4.256, 19.272], [8.978, 9.355, 22.77], [1.981, 0.316, 24.173], [1.97, 5.442, 18.867], [1.837, 1.479, 20.512], [3.806, 9.377, 18.443], [7.221, 5.529, 20.187], [0.493, 7.668, 17.473], [8.983, 3.488, 12.096], [5.439, 1.893, 16.141], [9.071, 9.755, 13.497], [7.409, 0.317, 20.512], [5.049, 6.558, 16.84], [6.814, 10.317, 17.393], [9.172, 0.936, 15.614], [4.6, 3.383, 16.023], [7.206, 6.304, 17.355], [0.186, 2.694, 17.239], [1.704, 1.495, 17.415], [5.301, 10.067, 12.334], [8.089, 6.396, 14.704], [7.242, 0.763, 13.057], [9.094, 8.804, 15.93], [9.633, 4.611, 13.338], [2.353, 1.431, 15.987], [9.132, 1.866, 17.118], [6.48, 5.781, 12.721], [1.949, 6.87, 16.122], [2.927, 10.158, 13.054], [3.467, 3.323, 17.29], [9.066, 7.041, 16.884], [8.953, 0.794, 18.471], [10.07, 3.395, 10.705]]}, "structure_after_r2SCAN": {"cell_angstrom": [10.5, 10.5, 30.0], "elements": "Si O Si Si Si O O Si O O Si O O O O O Si O Si O O O O Si O Si Si O O O O Si O O O Si Si Si O O O Si Si Si Si O Si O O O O O O Si O O Si O O O O O O O O O Si O O Si O O Hf Hf O O O O Hf O Hf O O O O O O O Hf O O O O Hf Hf O O O Hf Hf O O Hf Hf O O O Hf O O O O O O O Hf Hf O Hf O O O O O O O O Hf O Hf O Hf Hf O O Hf O Hf O Hf O Hf Hf O O V O O O Zr O O V O O V O O Zr O O O V O Zr O O Zr O O", "tags": "00010100000110000111010101100011010000111011011010101100001101001110101121222121112211121121222212212221221122112221221111221112121121122122111111111111111111111111111111", "positions_angstrom": [[4.517, 4.554, 6.388], [3.075, 4.313, 7.081], [4.161, 9.939, 6.405], [10.042, 8.98, 12.491], [8.043, 7.101, 6.471], [4.016, 0.445, 10.455], [4.951, 3.144, 5.732], [3.866, 0.668, 8.886], [1.1, 3.578, 8.748], [8.564, 9.489, 8.837], [5.426, 1.963, 6.749], [7.914, 0.523, 11.106], [6.674, 8.864, 10.422], [9.339, 2.092, 8.476], [1.422, 2.11, 6.641], [8.844, 5.83, 5.874], [1.598, 0.598, 7.222], [1.077, 9.422, 12.347], [4.051, 0.673, 12.044], [8.927, 2.358, 13.065], [9.036, 8.365, 6.533], [5.842, 6.025, 9.892], [6.899, 2.22, 7.314], [9.821, 6.316, 14.125], [2.257, 0.732, 8.7], [5.917, 8.819, 11.839], [8.116, 9.627, 10.344], [7.51, 6.721, 7.968], [4.508, 1.939, 8.102], [8.569, 0.456, 6.58], [6.07, 4.852, 16.456], [9.897, 10.395, 15.019], [5.689, 4.797, 7.495], [3.67, 5.941, 16.084], [2.621, 10.382, 6.186], [6.006, 6.187, 8.267], [9.541, 4.578, 6.59], [8.461, 1.982, 7.095], [7.065, 8.542, 12.98], [4.848, 7.592, 11.747], [6.214, 2.611, 12.869], [9.264, 9.726, 7.369], [5.497, 6.061, 11.486], [6.065, 0.633, 16.192], [1.624, 3.633, 7.195], [4.386, 3.874, 14.317], [1.949, 9.585, 13.72], [5.227, 0.574, 5.934], [9.279, 8.805, 11.122], [0.638, 4.596, 6.331], [5.866, 7.467, 15.003], [5.017, 7.252, 7.546], [2.362, 8.234, 14.495], [6.932, 7.173, 13.868], [9.304, 4.631, 8.223], [4.519, 5.859, 5.397], [5.155, 7.275, 5.92], [0.322, 10.137, 7.414], [10.643, 6.397, 15.54], [3.823, 2.248, 12.268], [6.736, 7.377, 5.536], [3.643, 8.173, 17.226], [4.384, 8.617, 5.499], [4.37, 9.854, 8.045], [9.62, 6.117, 18.497], [7.824, 4.286, 11.578], [4.82, 3.412, 12.811], [8.979, 3.137, 6.073], [4.676, 10.469, 16.666], [10.008, 3.449, 9.108], [4.66, 4.713, 11.832], [10.183, 7.541, 13.18], [4.009, 3.46, 23.03], [2.293, 7.276, 20.379], [9.252, 2.049, 22.545], [4.011, 2.087, 24.505], [2.262, 4.578, 22.728], [5.773, 8.458, 18.689], [0.51, 3.463, 23.026], [7.553, 3.202, 21.02], [5.964, 2.095, 20.449], [1.056, 0.539, 17.424], [5.757, 2.049, 22.544], [4.007, 7.347, 24.476], [9.045, 8.738, 18.794], [0.384, 8.504, 20.736], [0.988, 10.386, 14.767], [2.264, 9.834, 22.716], [5.676, 7.141, 20.374], [5.368, 5.91, 18.665], [7.509, 4.908, 24.549], [0.451, 6.011, 20.72], [4.006, 4.905, 24.551], [0.512, 8.718, 22.997], [5.757, 6.056, 24.114], [9.258, 4.575, 22.734], [3.062, 1.151, 18.773], [4.015, 10.144, 24.535], [9.262, 0.793, 24.122], [0.461, 9.674, 18.859], [5.757, 4.575, 22.738], [0.511, 4.908, 24.543], [7.512, 8.714, 23.001], [3.953, 4.483, 19.222], [0.508, 7.347, 24.468], [5.755, 7.302, 22.522], [4.024, 3.011, 20.817], [9.2, 7.197, 20.348], [5.766, 9.832, 22.719], [2.262, 7.307, 22.518], [2.315, 9.08, 19.274], [5.91, 3.509, 19.019], [7.506, 2.09, 24.506], [0.514, 10.145, 24.535], [0.511, 2.089, 24.496], [9.242, 2.133, 20.385], [4.013, 8.715, 22.998], [7.506, 7.348, 24.477], [7.422, 4.91, 18.372], [4.083, 8.427, 20.858], [8.28, 3.508, 16.884], [5.417, 10.836, 19.622], [9.253, 7.304, 22.519], [7.516, 10.144, 24.54], [7.437, 8.465, 20.842], [2.098, 3.38, 19.055], [0.505, 0.771, 20.261], [2.261, 6.056, 24.107], [6.713, 0.331, 14.759], [7.507, 3.461, 23.032], [0.53, 3.264, 20.913], [7.262, 9.866, 19.129], [9.259, 6.055, 24.109], [3.953, 5.895, 20.71], [9.163, 3.766, 19.191], [5.764, 0.793, 24.123], [2.265, 2.051, 22.543], [0.499, 4.724, 19.239], [9.262, 9.832, 22.717], [2.265, 0.793, 24.12], [2.239, 5.925, 18.785], [2.12, 1.941, 20.454], [4.071, 9.807, 18.449], [7.5, 5.998, 20.151], [0.729, 8.106, 17.479], [9.191, 3.784, 12.173], [5.754, 2.273, 16.124], [9.283, 10.105, 13.485], [7.706, 0.795, 20.445], [5.295, 6.966, 16.825], [7.115, 10.739, 17.363], [9.428, 1.35, 15.586], [4.884, 3.74, 16.005], [7.461, 6.715, 17.32], [0.506, 3.152, 17.166], [2.038, 1.959, 17.333], [5.479, 10.348, 12.306], [8.305, 6.699, 14.653], [7.402, 1.038, 13.001], [9.301, 9.226, 15.932], [9.947, 4.943, 13.339], [2.628, 1.837, 15.881], [9.448, 2.336, 17.048], [6.593, 6.074, 12.725], [2.191, 7.222, 16.199], [3.173, 10.45, 13.166], [3.751, 3.636, 17.281], [9.305, 7.473, 16.871], [9.272, 1.276, 18.406], [10.097, 3.443, 10.705]]}, "run_times": ["melt and quench of 2 cells with the learned potential PET-MAD, 64 runs (170 atoms): 2,926 to 6,431 s each on 4 vCPUs (AMD EPYC, Intel Xeon).", "r²SCAN relaxation, 128 runs (170 atoms): 110 to 1,240 s each on 16 vCPUs (AMD EPYC, Intel Xeon).", "HSE06 single point, 3 runs (170 atoms): 637 to 2,384 s each on 16 vCPUs (AMD EPYC, Intel Xeon)."]}